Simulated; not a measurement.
{"formula": "TaNb12Bi3", "space_group": "Pmmm", "property": "electric field gradients and quadrupole couplings", "method": {"name": "r²SCAN", "program": "dft", "known_error": "In our tests on 74 crystals, 83 quadrupole couplings of various elements lay typically 10% from the measured ones, and within 25% four times in five, though small ones can be far off."}, "notes": ["The gradients are for atoms at rest. Vzz is the tensor's principal value of largest size. A coupling is the size of eQVzz/h, for the isotope's tabulated quadrupole moment Q (Stone, IAEA, INDC(NDS)-0833, 2021, and for Bi arXiv:2503.19488). A site's number counts its element's sites in the structure's order. The gradients are calculated with harder PAW data than usual, which can change the gradients at elements other than Bi by about a tenth.", "Spin–orbit coupling is left out, which can move the gradients at and beside Ta and Bi. In our tests it moved some heavy elements' by next to nothing, and Bi's in Bi₂Se₃ by over half."], "caution": "Some of these results are doubtful; see the notes after them.", "structure": {"cell": {"a": 5.339, "b": 5.343, "c": 10.671}, "sites": [["Ta", "1a", 0, 0, 0], ["Nb", "2k", 0.2408, 0.5, 0], ["Nb", "2l", 0.2513, 0.5, 0.5], ["Nb", "2s", 0.5, 0, 0.1189], ["Nb", "2s", 0.5, 0, 0.3739], ["Nb", "4u", 0, 0.2433, 0.2444], ["Bi", "1c", 0, 0, 0.5], ["Bi", "2t", 0.5, 0.5, 0.2488]], "relaxed_in": "r²SCAN", "starting_structure": "a guess, made by putting other elements into another crystal's structure, and relaxing or resizing it with learned potentials"}, "values": {"sites": {"Ta": {"Vzz_1e21_V_per_m2": -4.43, "asymmetry": 0.57, "isotope": "181Ta", "quadrupole_coupling_size_MHz": 339, "highest_NQR_line_MHz": 70.3}, "Nb1": {"Vzz_1e21_V_per_m2": -9.36, "asymmetry": 0.24, "isotope": "93Nb", "quadrupole_coupling_size_MHz": 72.4, "highest_NQR_line_MHz": 12.0}, "Nb2": {"Vzz_1e21_V_per_m2": -1.99, "asymmetry": 0.87, "isotope": "93Nb", "quadrupole_coupling_size_MHz": 15.4, "highest_NQR_line_MHz": 2.4}, "Nb3": {"Vzz_1e21_V_per_m2": -12.0, "asymmetry": 0.49, "isotope": "93Nb", "quadrupole_coupling_size_MHz": 92.7, "highest_NQR_line_MHz": 15.1}, "Nb4": {"Vzz_1e21_V_per_m2": -1.06, "asymmetry": 0.91, "isotope": "93Nb", "quadrupole_coupling_size_MHz": 8.23, "highest_NQR_line_MHz": 1.27}, "Nb5": {"Vzz_1e21_V_per_m2": -5.6, "asymmetry": 0.33, "isotope": "93Nb", "quadrupole_coupling_size_MHz": 43.3, "highest_NQR_line_MHz": 7.15}, "Bi1": {"Vzz_1e21_V_per_m2": 4.33, "asymmetry": 0.44, "Vzz_axis": "along c", "isotope": "209Bi", "quadrupole_coupling_size_MHz": 44.2, "highest_NQR_line_MHz": 7.25}, "Bi2": {"Vzz_1e21_V_per_m2": 1.6, "asymmetry": 0.81, "Vzz_axis": "along b", "isotope": "209Bi", "quadrupole_coupling_size_MHz": 16.3, "highest_NQR_line_MHz": 2.57}}}, "ground_state": {"method": "r²SCAN", "program": "dft", "energy_above_hull_meV_per_atom": 0, "magnetic_order": "none"}, "notes_on_the_results": {"notes": ["By Löwdin's projections, Bi1's p orbital along the axis of Vzz holds 1.14 electrons, and the two across it 1.15 each on average; Bi2's p orbital along the axis of Vzz holds 1.15 electrons, and the two across it 1.15 each on average. These counts move charge from anions to cations, so they compare only between sites with like neighbours, and to about 0.03 electron. In our tests an imbalance of under 0.2 electron followed the gradient poorly.", "At Ta, Nb1, Nb2, Nb3, Nb4 and Nb5, a coarser mesh of k-points may change the gradient by up to a quarter, or by 0.04 × 10²¹ V/m² where it is small.", "Where the asymmetry is near 1, Vzz's sign and axis say little."]}, "run_times": {"this_property": ["r²SCAN single point with electric field gradients, 2 runs (16 atoms, 800 eV cutoff): 42 s (294 k-points) and 66 s (600 k-points) on 16 vCPUs (AMD EPYC).", "r²SCAN single point (16 atoms, 294 k-points): 18 s on 16 vCPUs (AMD EPYC).", "Together these used 34 vCPU-minutes."]}}